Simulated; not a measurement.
{"formula": "NaZnAs", "space_group": "P4/nmm", "property": "large polarons", "method": {"name": "r²SCAN, by Fröhlich's model and Feynman's solution of it, from the band masses, the Born charges and the vibrations at Γ", "program": "dft", "known_error": "In our tests on six simple semiconductors and halides, the electrons' coupling lay within 20% of the value that follows from measurements in five (listed by Devreese, arXiv:cond-mat/0004497) and was half of it in CuCl (whose measured phonon we took from memory), and holes, edges of d or f bands and compounds of Pb, Bi or Po weren't tested."}, "notes": ["Spin–orbit coupling is left out. Where an edge is made of the levels of As, other than s levels, it can change that carrier's mass severalfold, and the other values change with the mass.", "Masses are in electron masses, at the polar phonons' energy from each band edge, and α is the Fröhlich coupling. The model leaves out short-range forces, which can trap a carrier whatever its α."], "caution": "Some of these results are doubtful; see the notes after them.", "structure": {"origin_choice": 2, "cell": {"a": 4.141, "c": 7.053}, "sites": [["Na", "2c", 0.25, 0.25, 0.3512], ["Zn", "2a", 0.75, 0.25, 0], ["As", "2c", 0.25, 0.25, 0.7829]], "relaxed_in": "r²SCAN", "starting_structure": "a calculated one from the Materials Project"}, "values": {"electron_frohlich_coupling": 0.654, "electron_polaron_binding_meV": 17, "electron_polaron_mass_m_e": 0.28, "hole_frohlich_coupling": 0.853, "hole_polaron_binding_meV": 22, "hole_polaron_mass_m_e": 0.42, "mean_longitudinal_polar_phonon_meV": 26}, "ground_state": {"method": "r²SCAN", "program": "dft", "energy_above_hull_meV_per_atom": 0, "magnetic_order": "none"}, "notes_on_the_results": {"notes": ["ε∞ is 9.25 and ε₀ is 17.4, and 1/ε∞ − 1/ε₀, as a mean over directions, is 0.0505. The longitudinal polar modes that screen most lie at about 27 meV.", "Electrons, at Γ: the conductivity mass is 0.24, and α uses ⟨√m⟩² = 0.31. Summed over the polar modes, α is 0.65, and with a mean phonon of 26 meV the length √(ħ/2mω) is 21.9 Å. The polaron is bound by 17.1 meV, and its mass is 0.28. With the band's anisotropy, the coupling is taken to add to the polaron's mass as α = 0.86 would in a round band. By direction and band, the masses run from about 0.16 to 2.8 or more, so one mass stands for them only roughly.", "Holes, at Γ: the conductivity mass is 0.35, and α uses ⟨√m⟩² = 0.53, over 2 bands. Summed over the polar modes, α is 0.85, and with a mean phonon of 26 meV the length √(ħ/2mω) is 16.6 Å. The polaron is bound by 22.4 meV, and its mass is 0.42. With the band's anisotropy, the coupling is taken to add to the polaron's mass as α = 0.99 would in a round band. By direction and band, the masses run from about 0.080 to 5.4 or more, so one mass stands for them only roughly.", "With so narrow a calculated gap, ε∞ and a light band's mass can be far off, and the polarons' values with them.", "The remaining notes are on the crystal's structure and ground state.", "At its size, the gap in r²SCAN is typically 20 to 40% too narrow, by our tests, and can be under half the real one."]}, "run_times": {"this_property": ["r²SCAN DFPT Γ-point phonons, permittivity and Born charges with their ground state (6 atoms, 192 k-points, 1,792-point k-mesh for the density and further k-points of its own for the field's response): 50 s on 16 vCPUs (AMD EPYC).", "r²SCAN single point with band energies, 3 runs (6 atoms, 192 k-points): from 5 s (bands at 5 k-points) to 7 s (bands at 49 k-points) on 4 vCPUs (AMD EPYC), summing to 18 s.", "Together these used 15 vCPU-minutes."]}}